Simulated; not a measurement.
{"formula": "ZnSnP2", "space_group": "I-42d", "property": "core-level binding energy in X-ray photoemission", "of": {"line": "P 2p3/2"}, "method": {"name": "HSE06 without the valence electrons' spin–orbit coupling, with a core electron taken out of one atom in a supercell of 64 atoms, and the valence electrons relaxed (ΔSCF)", "program": "dft", "known_error": "In our tests without moments, this calculation in HSE06 missed 25 measured lines of B to Ti by 0.45 eV on average, mostly on the low side."}, "notes": ["The hole leaves the supercell charged. The DFT code adds 0.17 eV for its periodic images, with the electrons' permittivity of 10.5 to 10.6 that it gives in r²SCAN.", "Counted from the valence band's top, an energy tells as much of that top as of the atom's charge, and a spectrum that is counted from the Fermi level would lie higher.", "The energies are the calculation's own, with no measured line to set their scale. In the supercell, the DFT code's search for a lower state of the electrons was off. Satellites, vibrations and surfaces are left out.", "The remaining notes are on the crystal's structure and ground state.", "The gap in r²SCAN is typically 20 to 30% too narrow, by our tests."], "structure": {"cell": {"a": 5.65, "c": 11.325}, "sites": [["Zn", "4a", 0, 0, 0], ["Sn", "4b", 0, 0, 0.5], ["P", "8d", 0.2283, 0.25, 0.125]], "relaxed_in": "r²SCAN", "starting_structure": "a calculated one from the Materials Project"}, "values": {"binding_energy_from_the_valence_band_top_eV": 128.08, "counted_from": "the valence band's top"}, "ground_state": {"method": "r²SCAN", "program": "dft", "energy_above_hull_meV_per_atom": 0, "magnetic_order": "none"}, "notes_on_the_results": {"notes": ["The same calculation in plain r²SCAN gives 130.17 eV. Part of that difference is the core's own, and alike in all of the element's crystals."]}, "run_times": {"this_property": ["HSE06 single point (8 atoms, 72 k-points): 18 s on 16 vCPUs (AMD EPYC).", "r²SCAN DFPT permittivity and Born charges with their ground state (8 atoms, 5×5×5 k-mesh, 8×8×8 k-mesh for the density and further k-points of its own for the field's response): 22 s on 16 vCPUs (AMD EPYC).", "pydefect, image-charge correction: 2 s on 4 vCPUs (AMD EPYC).", "HSE06 ΔSCF core-level binding energy from a ground state and a spin-polarised core-hole run (64 atoms, 9 k-points): 42 min on 32 vCPUs (Intel Xeon).", "r²SCAN single point (8 atoms, 72 k-points): 6 s on 4 vCPUs (AMD EPYC).", "r²SCAN ΔSCF core-level binding energy from a ground state and a spin-polarised core-hole run (64 atoms, 9 k-points): 2.2 min on 16 vCPUs (AMD EPYC).", "Together these used 23 vCPU-hours."]}}